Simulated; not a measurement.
{"formula": "Bi2CuPtO6", "space_group": "P2_1/c", "property": "band gap", "method": {"name": "HSE06, without phonons or spin–orbit coupling, but for the values that name the coupling", "program": "dft", "known_error": "In our tests on nine magnetic oxides of copper, HSE06's gap was always wider than the measured one, by 1.4 eV on average."}, "notes": ["Whether the gap is direct is judged in the zone of the magnetic cell, which is twice as large as the crystal's primitive cell and folds its bands.", "That is with the moments along c, and is only an estimate, since a magnet's band edges may be other states in the two methods.", "The remaining notes are on the crystal's structure and ground state.", "r²SCAN binds monovalent Cu in oxides too weakly against divalent Cu and the metal, by about 0.1 eV for each Cu atom in our test against measurement. So it makes Cu₂O unstable against CuO and Cu, though the real one is stable.", "r²SCAN can choose the wrong magnetic order, or give one to a crystal that really has none."], "caution": "The crystal's structure or ground state is in some doubt; see the notes after the results.", "structure": {"cell": {"a": 5.441, "b": 5.394, "c": 10.367, "beta": 120.7}, "sites": [["Bi", "4e", 0.2164, 0.0525, 0.7127], ["Cu", "2a", 0, 0, 0], ["Pt", "2d", 0.5, 0, 0.5], ["O", "4e", 0.1812, 0.6901, 0.0011], ["O", "4e", 0.1975, 0.0589, 0.2837], ["O", "4e", 0.347, 0.2175, 0.071]], "relaxed_in": "r²SCAN", "starting_structure": "a calculated one from the Alexandria database"}, "values": {"band_gap_eV": 2.01, "gap_type": "direct", "least_direct_gap_eV": 2.01, "band_gap_with_spin_orbit_eV": 1.95, "sizes_of_the_largest_moments_within_atomic_spheres_μB": {"Cu": 0.72}}, "ground_state": {"method": "r²SCAN", "program": "dft", "energy_above_hull_meV_per_atom": 72, "band_gap_eV": 0.6, "band_gap_with_spin_orbit_eV": 0.54, "magnetic_order": "antiferromagnetic"}, "notes_on_the_results": {"notes": ["The gap with spin–orbit coupling is HSE06's, less the 0.06 eV that the coupling takes from the gap in r²SCAN on this structure.", "The coupling changes the ground state's gap by at most a third, and on average narrows its direct gaps by under a third of the least one, so the bands are taken not to be inverted by it.", "The remaining notes are on the crystal's structure and ground state.", "The ground state's band edges weren't searched for again with spin–orbit coupling, so its gap with that may be too wide."]}, "run_times": {"this_property": ["HSE06 single point with band energies (40 atoms, 18 k-points, bands at 6 k-points, spin-polarised): 1.8 min on 32 vCPUs (AMD EPYC)."]}}